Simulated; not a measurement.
{"formula": "WSe2", "space_group": "P6_3/mmc", "property": "core-level binding energy in X-ray photoemission", "of": {"line": "W 4f7/2"}, "method": {"name": "HSE06 without the valence electrons' spin–orbit coupling, with a core electron taken out of one atom in a supercell of 54 atoms, and the valence electrons relaxed (ΔSCF)", "program": "dft", "known_error": "In our tests without moments, this calculation in HSE06 put 15 measured lines of elements past Ti too low by 0.4 to 2.8 eV, so only differences between one element's crystals should be set against measurements."}, "notes": ["The hole leaves the supercell charged. The DFT code adds 0.14 eV for its periodic images, with the electrons' permittivity of 6.3 to 14.4 that it gives in r²SCAN.", "Counted from the valence band's top, an energy tells as much of that top as of the atom's charge, and a spectrum that is counted from the Fermi level would lie higher.", "The energies are the calculation's own, with no measured line to set their scale. In the supercell, the DFT code's search for a lower state of the electrons was off. Satellites, vibrations and surfaces are left out.", "The remaining notes are on the crystal's structure and ground state.", "The gap in r²SCAN+rVV10 is typically 20 to 30% too narrow, by our tests."], "structure": {"cell": {"a": 3.3, "c": 13.149}, "sites": [["W", "2c", "1/3", "2/3", 0.25], ["Se", "4f", "1/3", "2/3", 0.6233]], "relaxed_in": "r²SCAN+rVV10", "starting_structure": "a measured one from the Crystallography Open Database"}, "values": {"binding_energy_from_the_valence_band_top_eV": 31.85, "counted_from": "the valence band's top"}, "ground_state": {"method": "r²SCAN+rVV10", "program": "dft", "energy_above_hull_meV_per_atom": 0, "magnetic_order": "none"}, "notes_on_the_results": {"notes": ["The same calculation in plain r²SCAN gives 32.60 eV. Part of that difference is the core's own, and alike in all of the element's crystals."]}, "run_times": {"this_property": ["HSE06 single point (6 atoms, 162 k-points): 14 s on 16 vCPUs (AMD EPYC).", "r²SCAN DFPT permittivity and Born charges with their ground state (6 atoms, 363 k-points, 363-point k-mesh for the density and further k-points of its own for the field's response): 12 s on 16 vCPUs (AMD EPYC).", "pydefect, image-charge correction: 1 s on 4 vCPUs (AMD EPYC).", "HSE06 ΔSCF core-level binding energy from a ground state and a spin-polarised core-hole run (54 atoms, 18 k-points): 59 min on 32 vCPUs (Intel Xeon).", "r²SCAN+rVV10 single point (6 atoms, 162 k-points): 4 s on 4 vCPUs (AMD EPYC).", "r²SCAN single point (6 atoms, 162 k-points): 4 s on 4 vCPUs (AMD EPYC).", "r²SCAN ΔSCF core-level binding energy from a ground state and a spin-polarised core-hole run (54 atoms, 18 k-points): 3.7 min on 16 vCPUs (AMD EPYC).", "Together these used 33 vCPU-hours."]}}